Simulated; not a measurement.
{"formula": "YCu5Zn7", "space_group": "Imm2", "property": "electric field gradients and quadrupole couplings", "method": {"name": "r²SCAN", "program": "dft", "known_error": "In our tests on 74 crystals, 83 quadrupole couplings of various elements lay typically 10% from the measured ones, and within 25% four times in five, though small ones can be far off."}, "notes": ["The gradients are for atoms at rest. Vzz is the tensor's principal value of largest size. A coupling is the size of eQVzz/h, for the isotope's tabulated quadrupole moment Q (Stone, IAEA, INDC(NDS)-0833, 2021). A site's number counts its element's sites in the structure's order."], "caution": "Some of these results are doubtful; see the notes after them.", "values": {"sites": {"Y": {"Vzz_1e21_V_per_m2": 3.87, "asymmetry": 0.1}, "Cu1": {"Vzz_1e21_V_per_m2": -3.7, "asymmetry": 0.14, "Vzz_axis": "along b", "isotope": "63Cu", "quadrupole_coupling_size_MHz": 19.7, "highest_NQR_line_MHz": 9.86}, "Cu2": {"Vzz_1e21_V_per_m2": 2.13, "asymmetry": 0.83, "Vzz_axis": "at 86° to its shortest bond (to Cu)", "isotope": "63Cu", "quadrupole_coupling_size_MHz": 11.3, "highest_NQR_line_MHz": 6.27}, "Zn1": {"Vzz_1e21_V_per_m2": 1.98, "asymmetry": 0.82, "isotope": "67Zn", "quadrupole_coupling_size_MHz": 5.83, "highest_NQR_line_MHz": 1.59}, "Zn2": {"Vzz_1e21_V_per_m2": -1.57, "asymmetry": 0.96, "isotope": "67Zn", "quadrupole_coupling_size_MHz": 4.64, "highest_NQR_line_MHz": 1.23}, "Zn3": {"Vzz_1e21_V_per_m2": -3.81, "asymmetry": 0.97, "isotope": "67Zn", "quadrupole_coupling_size_MHz": 11.2, "highest_NQR_line_MHz": 2.99}, "Zn4": {"Vzz_1e21_V_per_m2": -4.31, "asymmetry": 0.57, "isotope": "67Zn", "quadrupole_coupling_size_MHz": 12.7, "highest_NQR_line_MHz": 3.61}, "Zn5": {"Vzz_1e21_V_per_m2": 2.84, "asymmetry": 0.64, "isotope": "67Zn", "quadrupole_coupling_size_MHz": 8.38, "highest_NQR_line_MHz": 2.35}}}, "structure": {"cell": {"a": 4.885, "b": 8.679, "c": 8.62}, "sites": [["Y", "2a", 0, 0, 0], ["Cu", "2b", 0, 0.5, 0.2844], ["Cu", "8e", 0.2494, 0.2498, 0.7584], ["Zn", "2a", 0, 0, 0.3529], ["Zn", "2a", 0, 0, 0.6553], ["Zn", "2b", 0, 0.5, 0.7278], ["Zn", "4d", 0, 0.285, 0.506], ["Zn", "4d", 0, 0.3508, 0.0123]], "relaxed_in": "r²SCAN", "starting_structure": "a calculated one from the Alexandria database"}, "ground_state": {"method": "r²SCAN", "program": "dft", "energy_above_hull_meV_per_atom": 20, "magnetic_order": "none"}, "notes_on_the_results": {"notes": ["At Cu2, a coarser mesh of k-points changes the gradient by 9%.", "By Löwdin's projections, Cu1's d orbitals hold 9.79 electrons, and dxy + dx²−y² − (dxz + dyz)/2 − dz² is 0.00, with z along the axis of Vzz; Cu2's d orbitals hold 9.79 electrons, and dxy + dx²−y² − (dxz + dyz)/2 − dz² is −0.01, with z along the axis of Vzz. These counts move charge from anions to cations, so they compare only between sites with like neighbours, and to about 0.03 electron. A positive imbalance makes Vzz more positive, but uneven p orbitals, which aren't counted, often outweigh it.", "At Y, Zn1, Zn2, Zn3, Zn4 and Zn5, a coarser mesh of k-points may change the gradient by up to a quarter, or by 0.04 × 10²¹ V/m² where it is small.", "Where the asymmetry is near 1, Vzz's sign and axis say little."]}, "run_times": {"this_property": ["r²SCAN single point with electric field gradients, 2 runs (13 atoms): 22 s (500 k-points) and 35 s (1,215 k-points) on 16 vCPUs (AMD EPYC).", "r²SCAN single point (13 atoms, 500 k-points): 32 s on 16 vCPUs (AMD EPYC).", "Together these used 24 vCPU-minutes."]}}